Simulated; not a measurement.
{"formula": "Nb2CAs", "space_group": "P6_3/mmc", "property": "sound speeds, the Debye temperature, and rough estimates of the thermal conductivity", "method": {"name": "Christoffel's equation for sound, starting from the crystal as relaxed in LAK", "program": "VASP 6.6.1", "run_in": "LAK", "by_quantity": ["Debye temperature, longitudinal speed of sound, transverse speed of sound: LAK, from the elastic constants"], "in_general": "The elastic constants, from strained cells in the ground state's own method, give the speeds and the Debye temperature. Cahill's model gives the conductivity of a glass, and Slack's formula a rough one for the crystal, with no scattering calculated and the anharmonicity guessed from Poisson's ratio. In our test on 51 measured crystals, with r²SCAN's elastic constants, Slack's was typically off by a factor of 2.6, either way. The ground state's own program gives the stresses. Our own scripts fit the elastic constants to them, and apply the published formulas."}, "structure": {"cell": {"a": 3.366, "c": 12.003}, "sites": [["Nb", "4f", "1/3", "2/3", 0.5941], ["C", "2a", 0, 0, 0], ["As", "2c", "1/3", "2/3", 0.25]], "relaxed_in": "LAK", "starting_structure": "a calculated one from the Materials Project"}, "values": {"longitudinal_sound_speed_of_a_polycrystal_in_km/s": 6.93, "shear_sound_speed_of_a_polycrystal_in_km/s": 4.04, "Debye_mean_of_the_sound_speeds_in_km/s": 4.46, "highest_sound_speed_in_any_direction_in_km/s": 7.3, "lowest_sound_speed_in_any_direction_in_km/s": 3.56, "acoustic_impedance_of_a_polycrystal_in_MRayl": 53.3, "Debye_temperature_from_the_elastic_constants_in_K": 542, "least_lattice_thermal_conductivity_at_300_K_by_Cahill's_model_in_W/(m_K)": 1.15, "lattice_thermal_conductivity_at_300_K_by_Slack's_formula_in_W/(m_K)": null}, "notes_on_the_results": {"notes": ["Sound, from the elastic constants by VASP's LAK: in a polycrystal 6.93 km/s lengthwise and 4.04 in shear, from a bulk modulus of 203 GPa, a shear modulus of 125 GPa and a density of 7.69 g/cm³. Its acoustic impedance is 53.3 MRayl.", "The three waves' speeds in km/s are 6.57, 4.60 and 3.83 along a; 6.81, 4.60 and 4.60 along c. Over all directions they range from 3.56 to 7.30.", "Debye temperature: 542 K, from a mean speed of 4.46 km/s, which is over the single crystal's directions and weights the slowest waves most.", "Cahill's model gives 1.15 W/(m K) at 300 K for the conductivity that its lattice would have as a glass, which is roughly the least that it could have.", "In LAK it is a metal, whose electrons carry and scatter heat, so Slack's estimate is left out."]}, "run_times": {"this_calculation": ["The learned potential PET-OMat, finite-difference Hessian to precondition DFT's relaxation, 4 runs (8 atoms): 10 to 11 s each on 4 vCPUs (AMD EPYC), summing to 43 s.", "VASP, LAK relaxation in a fixed cell for the elastic constants, 2 runs (8 atoms, 2,400 k-points, 3 steps): 8.3 to 9.3 min each on 16 vCPUs.", "VASP, LAK relaxation in a fixed cell for the elastic constants, 2 runs (8 atoms, 2,400 k-points, 3 steps): 15 to 23 min each on 32 vCPUs.", "Together these used 25 vCPU-hours."]}}